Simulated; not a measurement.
{"formula": "ScTi2Pt3", "space_group": "P2/m", "property": "orbital make-up of the electronic states", "method": {"name": "r²SCAN, with Löwdin's projections of the states", "program": "our DFT code", "known_error": "In our tests on 61 crystals, our DFT code and VASP agreed within 0.05 eV on a centre and 1 point on a share nine times in ten, but another choice of orbitals often changes a share by 10 to 60% of itself, and typically moves a centre by 0.1 eV, or by 0.3 for an early metal's d and 0.7 for a metal's p."}, "notes": ["Our DFT code projects the states on free atoms' orbitals, made orthogonal by Löwdin's method, and our own script averages over energy, so counts and shares are approximate.", "A shell's centre is the mean energy of the middle 80% of its filled states, over all its element's atoms, and its marks are the means around their 10% and 90% points. Its count includes its share of the bonds, so a formally empty shell has one too.", "Energies are from the Fermi level, and states are counted down to −12 eV, or −17 for Sc 3d and Ti 3d. A shell may have gaps between its marks, so its centre is a mean and needn't be a level. Weight in a distant band can pull a mark far out, and the centre too.", "Densities of states are of both spins, and are converged to about 5%, except beside narrow peaks and in dips. Those at the Fermi level are averaged over about 0.1 eV, so beside a steep edge they take in its tail.", "The rest of the states lies in shells that aren't named, such as most elements' outer s, or in no orbital, as between the atoms. Most metals' empty p shells aren't projected on, so their neighbours' counts and shares take in part of that weight.", "The d shell of Sc is wide enough to take in part of the neighbours' states, so its weight in the filled states and at the Fermi level can be too high.", "These states are calculated without spin–orbit coupling, which would split Pt 5d.", "The remaining notes are on the crystal's structure and ground state.", "r²SCAN can give a metal moments that are too large, or that the real one lacks, and can choose the wrong order."], "structure": {"cell": {"a": 4.83, "b": 5.739, "c": 7.31, "beta": 107.02}, "sites": [["Sc", "2m", 0.2747, 0, 0.6609], ["Ti", "1a", 0, 0, 0], ["Ti", "1b", 0, 0.5, 0], ["Ti", "2n", 0.2568, 0.5, 0.6491], ["Pt", "2j", 0.5, 0.2545, 0], ["Pt", "4o", 0.2381, 0.256, 0.319]], "relaxed_in": "r²SCAN", "starting_structure": "a calculated one from the Alexandria database"}, "values": {"filled_shells": {"Sc 3d": {"electrons_per_atom": 1.9, "centre_eV": -2.76, "lower_mark_eV": -5.6, "upper_mark_eV": -0.4}, "Ti 3d": {"electrons_per_atom": 2.8, "centre_eV": -2.24, "lower_mark_eV": -5.4, "upper_mark_eV": -0.3}, "Pt 5d": {"electrons_per_atom": 8.9, "centre_eV": -4.06, "lower_mark_eV": -5.6, "upper_mark_eV": -2.4}}, "states_at_the_fermi_level_per_eV_per_atom": 0.58, "mean_states_per_eV_per_atom_in_ranges_from_the_fermi_level": {"−1.5 to 0 eV": 0.61, "−0.3 to 0 eV": 0.64, "0 to 0.3 eV": 0.7, "0 to 1.5 eV": 1.03}, "shares_at_the_fermi_level_percent": {"Ti 3d": 57, "Pt 5d": 16, "Sc 3d": 12, "the rest": 15}, "states_at_the_fermi_level_per_eV_per_atom_of_its_element": {"Sc 3d": 0.42, "Ti 3d": 1.0, "Pt 5d": 0.18}}, "ground_state": {"method": "r²SCAN", "program": "our DFT code", "energy_above_hull_meV_per_atom": 61, "magnetic_order": "antiferromagnetic"}, "notes_on_the_results": {"notes": ["Within 1.5 eV of the Fermi level the density of states, per eV and atom and averaged over about 0.1 eV, is highest (1.35) at +1.45 eV. Within 1.5 eV of the Fermi level it is lowest (0.31) at the lower end of that range."]}, "run_times": {"this_property": ["Our DFT code, r²SCAN single point with density of states (24 atoms, 120 k-points, 840-point k-mesh for the density of states, spin-polarised): 6.7 min on 16 vCPUs (Intel Xeon)."]}}